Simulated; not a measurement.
{"formula": "BaReH9", "space_group": "Cmcm", "property": "orbital make-up of the electronic states", "method": {"name": "r²SCAN, with Löwdin's projections of the states", "program": "our DFT code", "known_error": "In our tests on 61 crystals, our DFT code and VASP agreed within 0.05 eV on a centre and 1 point on a share nine times in ten, but another choice of orbitals often changes a share by 10 to 60% of itself, and typically moves a centre by 0.1 eV, or by 0.3 for an early metal's d and 0.7 for a metal's p."}, "notes": ["Our DFT code projects the states on free atoms' orbitals, made orthogonal by Löwdin's method, and our own script averages over energy, so counts and shares are approximate.", "A shell's centre is the mean energy of the middle 80% of its filled states, over all its element's atoms, and its marks are the means around their 10% and 90% points. Its count includes its share of the bonds, so a formally empty shell has one too.", "Energies are from the valence-band top, and states are counted down to −12 eV, or −17 for Ba 5p. A shell may have gaps between its marks, so its centre is a mean and needn't be a level. Weight in a distant band can pull a mark far out, and the centre too.", "The shares of the highest filled and the lowest empty state are means over any states that are degenerate with them. Those within 0.3 eV can differ, since a flatter band nearby can outweigh that state.", "The rest of the states lies in shells that aren't named, such as most elements' outer s, or in no orbital, as between the atoms. Most metals' empty p shells aren't projected on, so their neighbours' counts and shares take in part of that weight.", "The empty d shell of Ba is projected on for the shares, and not for the counts.", "The d shell of Ba is wide enough to take in part of the neighbours' states, so its weight in the filled states can be too high.", "These states are calculated without spin–orbit coupling, which would split Ba 5p and Re 5d.", "The remaining notes are on the crystal's structure and ground state.", "The gap in r²SCAN is typically 20 to 30% too narrow, by our tests.", "With spin–orbit coupling a gap in r²SCAN is usually too narrow, so it needn't be nearer the real one than the gap without."], "structure": {"cell": {"a": 5.287, "b": 9.145, "c": 9.363}, "sites": [["Ba", "4a", 0, 0, 0], ["Re", "4c", 0, 0.3334, 0.25], ["H", "4c", 0, 0.1527, 0.25], ["H", "8f", 0, 0.4234, 0.0946], ["H", "8g", 0.225, 0.4652, 0.25], ["H", "16h", 0.2281, 0.2656, 0.1411]], "relaxed_in": "r²SCAN", "starting_structure": "a calculated one from the Open Quantum Materials Database"}, "values": {"filled_shells": {"Ba 5p": {"electrons_per_atom": 6.0, "centre_eV": -10.89, "lower_mark_eV": -11.0, "upper_mark_eV": -10.2}, "Re 5d": {"electrons_per_atom": 6.1, "centre_eV": -1.68, "lower_mark_eV": -2.5, "upper_mark_eV": -0.6}, "H 1s": {"electrons_per_atom": 1.2, "centre_eV": -1.73, "lower_mark_eV": -4.8, "upper_mark_eV": -0.5}}, "shares_within_0.3_eV_of_the_valence_band_top_percent": {"H 1s": 81, "Re 5d": 13, "Ba 5d": 3, "the rest": 4}, "shares_within_0.3_eV_of_the_conduction_band_bottom_percent": {"Ba 5d": 51, "Re 5d": 36, "H 1s": 11, "the rest": 2}, "shares_of_the_highest_filled_state_percent": {"H 1s": 91, "Re 5d": 5, "the rest": 4}, "shares_of_the_lowest_empty_state_percent": {"Ba 5d": 51, "Re 5d": 39, "H 1s": 8, "the rest": 2}}, "ground_state": {"method": "r²SCAN", "program": "our DFT code", "energy_above_hull_meV_per_atom": 0, "magnetic_order": "none"}, "notes_on_the_results": {"notes": ["The highest energy at which Ba 5p holds most of the states is −10.72 eV, and the next band begins 4.30 eV above that."]}, "run_times": {"this_property": ["Our DFT code, r²SCAN single point with density of states, 2 runs (22 atoms, 108 k-points, 864-point k-mesh for the density of states): 12 to 18 s each on 16 vCPUs (AMD EPYC).", "Of these, the runs added for the analysis of the shells (methods run: r²SCAN) used 4.8 vCPU-minutes.", "Of these, the runs added for the analysis of the band edges (methods run: r²SCAN) used 3.2 vCPU-minutes.", "A calculation may also rest on runs that weren't added for it."]}}